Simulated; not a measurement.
{"formula": "La2Zn2O5", "space_group": "Pnma", "property": "spin–orbit splittings at the band edges", "method": {"name": "r²SCAN with spin–orbit coupling", "program": "dft", "known_error": "In our tests on 11 semiconductors with no atom heavier than tellurium, r²SCAN's split-off energies were typically 5% under the measured ones (in Carrier and Wei, arXiv:cond-mat/0403409), while its gaps are usually too narrow, and its spin splittings have had only one test against measurement (Sakano et al., arXiv:1205.3005)."}, "notes": ["The bands, and so the gap, were made self-consistent with spin–orbit coupling, with no atom moved.", "The crystal has an inversion, which with time reversal keeps every level twofold, so no band's spins are split.", "The remaining notes are on the crystal's structure and ground state.", "The gap of an oxide of Zn, Cd, In or tetravalent Sn in r²SCAN is often half the real one."], "values": {"r²SCAN_gap_without_the_coupling_eV": 2.27, "r²SCAN_gap_with_the_coupling_eV": 2.27, "valence_top_at": "Γ", "conduction_bottom_at": "Γ", "valence_spin_splitting_meV": 0, "valence_spin_splitting_coefficient_α_eV_Å": 0, "conduction_spin_splitting_meV": 0, "conduction_spin_splitting_coefficient_α_eV_Å": 0}, "structure": {"cell": {"a": 5.544, "b": 15.869, "c": 5.682}, "sites": [["La", "8d", 0.0288, 0.1133, 0.4882], ["Zn", "4a", 0, 0, 0], ["Zn", "4c", 0.044, 0.25, 0.9486], ["O", "4c", 0.3992, 0.25, 0.8777], ["O", "8d", 0.0353, 0.6415, 0.919], ["O", "8d", 0.2856, 0.0174, 0.7878]], "relaxed_in": "r²SCAN", "starting_structure": "a calculated one from the Materials Project"}, "ground_state": {"method": "r²SCAN", "program": "dft", "energy_above_hull_meV_per_atom": 52, "magnetic_order": "none"}, "notes_on_the_results": {"notes": ["Without the coupling, neither edge is a threefold level that lies clear of the other bands, so no split-off energy is given."]}, "run_times": {"this_property": ["r²SCAN+SOC single point with band energies (36 atoms, 18 k-points, with a search for the band edges over many further k-points): 57 s on 16 vCPUs (AMD EPYC)."]}}